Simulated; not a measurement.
{"formula": "ZnMo2O7", "space_group": "P2_1", "property": "Seebeck coefficient against doping and temperature", "of": {"carriers": "electrons"}, "method": {"name": "Boltzmann equation at a constant relaxation time, on HSE06's bands with spin–orbit coupling, as our own script fitted them to its levels and r²SCAN's", "program": "The DFT code and BoltzTraP2 26.3.1", "known_error": "In our only tests with gaps over 1 eV in r²SCAN, on three oxides and TiCoSb, whose gaps reach 2.2 eV, it fell short of all 14 measured coefficients, typically by a third. Our checks add no k-points between the lines that a note describes, so a value can occasionally be off by several times what they show, above all where many bands cross near an edge, as in a supercell."}, "notes": ["Each mass is that of one parabolic band with as many electrons and the same conductivity or Seebeck coefficient.", "The values without an axis are for grains of all orientations side by side. In so low a symmetry the axes are the conductivity's principal ones, which are found anew at each doping and temperature.", "While one sign of carrier conducts, the coefficient depends on how the relaxation time changes with energy, and not on its length. The second set of values has scattering in proportion to the density of states, which in doped crystals missed measurements by more, nearly always falling short, and sometimes had the wrong sign.", "Doping only moves the Fermi level in the static crystal's bands, which is crude at 10²¹ per cm³. Phonon drag and polarons are left out, and whether the crystal can be so doped or so heated isn't calculated.", "The remaining notes are on the crystal's structure and ground state.", "In a wide-gap oxide of Ti, V, Nb, Ta, Mo or W, the gap in r²SCAN is typically 0 to 15% below the measured edge of absorption, by our tests."], "caution": "Some of these results are doubtful; see the notes after them.", "structure": {"cell": {"a": 5.303, "b": 8.843, "c": 7.757, "beta": 84.76}, "sites": [["Zn", "2a", 0.148, 0, 0.3988], ["Mo", "2a", 0.3249, 0.4749, 0.8893], ["Mo", "2a", 0.3853, 0.6155, 0.3385], ["O", "2a", 0.0248, 0.5058, 0.8195], ["O", "2a", 0.1965, 0.4894, 0.4658], ["O", "2a", 0.2543, 0.7882, 0.409], ["O", "2a", 0.3099, 0.0889, 0.5983], ["O", "2a", 0.4023, 0.2853, 0.8654], ["O", "2a", 0.3266, 0.5333, 0.1191], ["O", "2a", 0.4558, 0.0772, 0.244]], "relaxed_in": "r²SCAN", "starting_structure": "a calculated one from the Alexandria database"}, "values": {"net_doping_per_cm3": [1e+18, 1e+19, 1e+20, 1e+21], "seebeck_coefficient_microvolt_per_K": {"300 K": [-750, -552, -354, -162], "600 K": [-825, -627, -429, -234], "900 K": [-858, -659, -461, -263]}, "seebeck_coefficient_with_scattering_by_density_of_states_microvolt_per_K": {"300 K": [-719, -520, -323, -131], "600 K": [-804, -606, -408, -216], "900 K": [-855, -656, -458, -264]}, "seebeck_coefficient_by_axis_microvolt_per_K": {"best conducting": {"300 K": [-734, -536, -337, -141], "600 K": [-795, -597, -398, -201], "900 K": [-824, -625, -427, -323]}, "second": {"300 K": [-749, -551, -353, -157], "600 K": [-803, -604, -406, -207], "900 K": [-922, -724, -525, -228]}, "third": {"300 K": [-825, -627, -431, -256], "600 K": [-915, -716, -518, -318], "900 K": [-828, -630, -431, -232]}}, "conductivity_over_relaxation_time_1e18_per_ohm_m_s": {"300 K": [0.0026, 0.026, 0.26, 2.3], "600 K": [0.002, 0.02, 0.19, 1.9], "900 K": [0.0017, 0.017, 0.17, 1.6]}, "conductivity_over_relaxation_time_by_axis_1e18_per_ohm_m_s": {"best conducting": {"300 K": [0.0039, 0.039, 0.38, 3.3], "600 K": [0.0024, 0.024, 0.24, 2.2], "900 K": [0.0018, 0.018, 0.18, 1.7]}, "second": {"300 K": [0.003, 0.03, 0.3, 2.7], "600 K": [0.0021, 0.021, 0.21, 1.9], "900 K": [0.0017, 0.017, 0.17, 1.6]}, "third": {"300 K": [0.00085, 0.0085, 0.085, 0.91], "600 K": [0.0014, 0.014, 0.14, 1.5], "900 K": [0.0016, 0.016, 0.16, 1.5]}}, "fermi_level_above_the_conduction_band_bottom_eV": {"300 K": [-0.17, -0.11, -0.05, 0.02], "600 K": [-0.39, -0.27, -0.15, -0.03], "900 K": [-0.63, -0.45, -0.27, -0.09]}, "conductivity_mass_in_electron_masses": {"300 K": [11, 11, 11, 12], "600 K": [14, 14, 14, 15], "900 K": [17, 17, 17, 18]}, "seebeck_mass_in_electron_masses": {"300 K": [7.3, 7.3, 7.2, 6.9], "600 K": [6.5, 6.5, 6.5, 6.4], "900 K": [5.6, 5.6, 5.6, 5.4]}, "highest_power_factor_over_relaxation_time_1e10_W_per_m_K2_s": {"300 K": 6.1, "600 K": 10, "900 K": 11}, "doping_at_that_power_factor_per_cm3": {"300 K": 9e+20, "600 K": 1e+21, "900 K": 1e+21}, "seebeck_coefficient_at_that_power_factor_microvolt_per_K": {"300 K": -174, "600 K": -234, "900 K": -263}, "gap_of_these_bands_eV": 4.84}, "ground_state": {"method": "r²SCAN", "program": "dft", "energy_above_hull_meV_per_atom": 52, "magnetic_order": "none"}, "notes_on_the_results": {"notes": ["The electrons are so heavy that they may hop rather than move in bands, which the calculation assumes.", "The bands are r²SCAN's, corrected by a fit to HSE06's own levels at 37 k-points. Near the edges the fit misses a point that is left out of it by about 3 meV, on average.", "The bands have a gap of 4.84 eV, against a gap of 3.65 eV in r²SCAN with spin–orbit coupling.", "Within 0.3 eV of their bottom, the conduction bands have minima at the zone-boundary point k = (0.5, 0, 0) (one valley), at the zone-boundary point k = (0.5, 0.5, 0) (one valley, 0.06 eV higher), at the zone-boundary point k = (0, 0, 0.5) (one valley, in one spin–orbit branch, 0.07 eV higher), at the zone-boundary point k = (0, 0.5, 0.5) (one valley, in one spin–orbit branch, 0.10 eV higher) and further off at other points. Here k is in the reciprocal axes of the conventional cell. Valleys with a barrier of under 15 meV between them count as one. Where the coupling parts the spins, a valley that is named for a point may lie beside it. Where two bands cross, the interpolation can make the crossing look like a valley.", "The sums count the calculated bands' states within 1.2 eV of the band edges, with BoltzTraP2's limit on the Fermi function's argument (fd._FD_XMAX) set to 60. For the second set, our script finds the mean squared velocity at each energy in bins of 0.005 meV, on up to eight randomly shifted k-meshes.", "BoltzTraP2 interpolated the bands from 280 k-points that symmetry leaves distinct, and misses further points near the edges by about 1 meV. The crystal's lattice planes lie up to 8.8 Å apart, so each k-point near a band edge was put on a line of 12 across the zone, at right angles to those planes. As a check, the sums were repeated with lines of half as many, and with a Fourier series that is smoother from one line to the next, each time with other random shifts. That changes the given tables of Seebeck coefficients and conductivities by 4% or less, with a coefficient's size taken as at least 86 μV/K and at most 500.", "The highest power factor is sought among the dopings of 10¹⁷ to 10²¹ per cm³ that give the coefficient the carriers' own sign, and leave the Fermi level within 0.5 eV of the gap. At 600 and 900 K it is still rising at one of those limits.", "The remaining notes are on the crystal's structure and ground state.", "The crystal's relaxation moved far from the starting structure."]}, "run_times": {"this_property": ["r²SCAN+SOC single point with band energies, 3 runs (20 atoms, 36 k-points): from 20 s (bands at 7 k-points) to 60 s (bands at 74 k-points) on 16 vCPUs (AMD EPYC), summing to 2.0 min.", "Gaussian-process model of a hybrid's correction to the bands, 3 runs: 1 to 2 s each on 4 vCPUs (AMD EPYC), summing to 4 s.", "HSE06+SOC single point with band energies, 3 runs (20 atoms, 12 k-points, light settings): from 92 s (bands at 9 k-points) to 2.0 min (bands at 12 k-points) on 32 vCPUs (AMD EPYC), summing to 5.0 min.", "r²SCAN+SOC single point with band energies, 3 runs (20 atoms, 36 k-points, bands at 67 k-points): 80 s to 3.4 min each on 16 vCPUs (Intel Xeon), summing to 6.1 min.", "BoltzTraP2, band interpolation and Boltzmann transport, 3 runs (20 atoms, 48 bands): from 40 s (150 irreducible k-points) to 46 s (280 irreducible k-points) on 4 vCPUs (Intel Xeon), summing to 2.2 min.", "BoltzTraP2, band interpolation and search for valleys (20 atoms, 48 bands, 85 irreducible k-points): 2 s on 4 vCPUs (Intel Xeon).", "Together these used 5.0 vCPU-hours."]}}